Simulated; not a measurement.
{"material": "BaSnO₃/LaScO₃ on Sr₀.₅Pb₀.₅HfO₃(001)", "family": "junctions of perovskite oxides", "design": {"substrate": "Sr0.5Pb0.5HfO3", "face": "001", "first": "BaSnO3", "second": "LaScO3"}, "junction": "BaSnO₃/LaScO₃ on Sr₀.₅Pb₀.₅HfO₃(001)", "structure": "perovskite", "substrate": "Sr₀.₅Pb₀.₅HfO₃", "face": "(001)", "method": {"program": "dft", "version": "0.2.0 for most permittivities and relaxations of superlattices", "settings": "PAW at 520 eV. Each layer is relaxed in r²SCAN as a strained bulk crystal. Its band edges are those of a dielectric-dependent hybrid, which is PBE0 with its share of exact exchange set once to the inverse of the layer's electronic permittivity in r²SCAN. r²SCAN adds the shifts from a finer k-mesh and from spin–orbit coupling. The potentials at the atoms of an r²SCAN superlattice line up the two layers, whose middles are held while the interfaces relax, and the barriers are the mean of its two interfaces'."}, "check_against_measurements": {"summary": "The barrier for holes was compared with five measured junctions (Schafranek et al., 2011; Treske et al., 2015; Baniecki et al., 2017; Kim et al., 2019; Hoffmann et al., 2026), which are too few for a verdict. Two of the five are photoemission values that their authors think 0.3 and 0.4 eV too small, and two more junctions were left out since laboratories disagree. Its mean error was 0.58 eV in a value, more than the measured values' mean size of 0.34 eV, and 0.43 eV in a change between two junctions, which beats predicting no change (0.73 eV) only through one of the five. Two barriers calculated as 1.1 eV were measured as 0.16 and 0.30 eV, and one calculated as −0.54 eV as 0.15 eV. HSE06, which hadn't been chosen beforehand, did better on the same five, with 0.37 eV in a value and 0.16 eV in a change. The barrier for electrons did worse than predicting no change, with a mean error of 1.2 eV on six junctions, whose values were derived from valence offsets and gaps, or from tunnelling fits that their authors call underestimates (Kim et al., 2017 and 2019; Cho et al., 2021). Alloys and the gaps are unchecked.", "properties": {"barrier for holes": {"bar": "missed, with too few cases, an error in a change of 0.43 eV, against a bar of 0.35 and 0.73 for predicting no change, and an error in a value of 0.58 eV, against a bar of 0.17", "least_change_taken_as_resolved": "0.75 eV"}}, "failed": {"barrier for electrons": "an error in a change of 0.83 eV, against a bar of 0.13 and 0.27 for predicting no change"}}, "warnings": "An alloy is one small ordered cell, the interfaces are undoped, and the atoms don't vibrate. Whether a layer could be grown, or would relax its strain, separate or take another structure, is untested. Each bulk layer keeps a centre of inversion, so a ferroelectric is calculated unpolarised. The superlattice's free planes can polarise. In five junctions with a titanate, barring their moves in the plane changed the r²SCAN line-up by up to 0.05 eV. Relaxed in the DFT code's r²SCAN, eleven alloys' lattice constants lay from 0.1% below to 0.8% above the interpolated ones, so an alloy's strains can be out by that much. Two B cations in equal amounts are in rock-salt order, whose gap may be far from a random alloy's. The layers share an AO plane at one interface and a BO₂ plane at the other, and the barriers are the mean of the two. Those planes leave no charge even where the cations' valences differ, so any electron gas is left out.", "definitions": "The barrier for electrons is the second layer's conduction edge less the first's, and that for holes is the first's valence edge less the second's. Of the four methods, the last is the result, and the only one that the check against measurements speaks of. The substrate only sets the lattice in the plane. Strain is positive under tension, against a lattice that in an alloy is interpolated linearly between calculated ones.", "barriers_from_the_first_layer_into_the_second_eV": {"r²SCAN": {"electrons": 2.901, "holes": -0.197}, "HSE06": {"electrons": 3.423, "holes": -0.343}, "dielectric-dependent hybrid": {"electrons": 3.368, "holes": -0.428}, "that hybrid with spin–orbit coupling": {"electrons": 3.369, "holes": -0.452}}, "calculated_alignment": "staggered (type II)", "layers": [{"material": "BaSnO₃", "is_an_ordered_model_of_an_alloy": false, "strains_along_the_cell_vectors_in_the_plane_percent": [-0.77, -0.77], "principal_strains_in_the_plane_percent": [-0.77, -0.77], "strain_along_the_growth_percent": 0.5, "mean_bonds_A": {"Sn–O": 2.058}, "mean_B_O_B_angles_degrees": {"in the plane": 180.0, "across the plane": 180.0}, "electronic_permittivity_r2scan": 4.31, "share_of_exact_exchange": 0.232, "orbitals_of_the_edges_r2scan": {"valence": {"O 2p": 1.0}, "conduction": {"O 2s": 0.267, "Sn 5s": 0.683, "Ba 5s": 0.007, "Ba 6s": 0.044}}, "gap_eV": {"r²SCAN": 1.696, "HSE06": 2.652, "dielectric-dependent hybrid": 3.19, "that hybrid with spin–orbit coupling": 3.194}, "structure_before_relaxing_A": {"symbols": ["O", "O", "O", "O", "O", "O", "O", "O", "O", "O", "O", "O", "Sn", "Sn", "Sn", "Sn", "Ba", "Ba", "Ba", "Ba"], "cell": [[5.797, 0.0, 0.0], [0.0, 5.797, 0.0], [0.0, 0.0, 8.300421]], "positions": [[1.304325, 1.594175, -0.207506], [4.202825, 1.304325, 0.207506], [1.594175, 4.492675, -0.207506], [4.492675, 4.202825, 0.207506], [0.289856, 0.0, 2.075105], [2.608644, 2.8985, 2.075105], [1.304325, 1.594175, 4.357717], [4.202825, 1.304325, 3.942704], [1.594175, 4.492675, 4.357717], [4.492675, 4.202825, 3.942704], [-0.289856, 0.0, 6.225316], [3.188356, 2.8985, 6.225316], [0.0, 0.0, 0.0], [2.8985, 2.8985, 0.0], [0.0, 0.0, 4.150211], [2.8985, 2.8985, 4.150211], [2.8985, 0.0, 2.075105], [0.0, 2.8985, 2.075105], [2.8985, 0.0, 6.225316], [0.0, 2.8985, 6.225316]]}, "structure_after_relaxing_A": {"symbols": ["O", "O", "O", "O", "O", "O", "O", "O", "O", "O", "O", "O", "Sn", "Sn", "Sn", "Sn", "Ba", "Ba", "Ba", "Ba"], "cell": [[5.797, 0.0, 0.0], [0.0, 5.797, 0.0], [0.0, 0.0, 8.303448]], "positions": [[1.449158, 1.449341, 8.303503], [4.347658, 1.449159, -5.5e-05], [1.449342, 4.347841, 8.303503], [4.347842, 4.347659, -5.5e-05], [6.1e-05, 8.7e-05, 2.075862], [2.898439, 2.898587, 2.075862], [1.449158, 1.449341, 4.151669], [4.347658, 1.449159, 4.151779], [1.449342, 4.347841, 4.151669], [4.347842, 4.347659, 4.151779], [5.796939, -8.7e-05, 6.227586], [2.898561, 2.898413, 6.227586], [-0.0, 0.0, 0.0], [2.8985, 2.8985, 0.0], [0.0, 0.0, 4.151724], [2.8985, 2.8985, 4.151724], [2.898626, 7.3e-05, 2.075862], [-0.000126, 2.898573, 2.075862], [2.898374, -7.3e-05, 6.227586], [0.000126, 2.898427, 6.227586]]}}, {"material": "LaScO₃", "is_an_ordered_model_of_an_alloy": false, "strains_along_the_cell_vectors_in_the_plane_percent": [1.12, 1.12], "principal_strains_in_the_plane_percent": [1.12, 1.12], "strain_along_the_growth_percent": -0.99, "mean_bonds_A": {"Sc–O": 2.115}, "mean_B_O_B_angles_degrees": {"in the plane": 149.6, "across the plane": 146.1}, "electronic_permittivity_r2scan": 4.63, "share_of_exact_exchange": 0.216, "orbitals_of_the_edges_r2scan": {"valence": {"O 2p": 0.959, "La 5p": 0.011, "La 5d": 0.02, "La 4f": 0.006}, "conduction": {"O 2p": 0.021, "Sc 3d": 0.629, "La 5d": 0.095, "La 4f": 0.254}}, "gap_eV": {"r²SCAN": 4.4, "HSE06": 5.732, "dielectric-dependent hybrid": 6.13, "that hybrid with spin–orbit coupling": 6.111}, "structure_before_relaxing_A": {"symbols": ["O", "O", "O", "O", "O", "O", "O", "O", "O", "O", "O", "O", "Sc", "Sc", "Sc", "Sc", "La", "La", "La", "La"], "cell": [[5.797, 0.0, 0.0], [0.0, 5.797, 0.0], [0.0, 0.0, 8.053179]], "positions": [[1.304325, 1.594175, -0.201347], [4.202825, 1.304325, 0.201347], [1.594175, 4.492675, -0.201347], [4.492675, 4.202825, 0.201347], [0.289825, 0.0, 2.013295], [2.608675, 2.8985, 2.013295], [1.304325, 1.594175, 4.227936], [4.202825, 1.304325, 3.825243], [1.594175, 4.492675, 4.227936], [4.492675, 4.202825, 3.825243], [-0.289825, 0.0, 6.039884], [3.188325, 2.8985, 6.039884], [0.0, 0.0, 0.0], [2.8985, 2.8985, 0.0], [0.0, 0.0, 4.02659], [2.8985, 2.8985, 4.02659], [2.8985, 0.0, 2.013295], [0.0, 2.8985, 2.013295], [2.8985, 0.0, 6.039884], [0.0, 2.8985, 6.039884]]}, "structure_after_relaxing_A": {"symbols": ["O", "O", "O", "O", "O", "O", "O", "O", "O", "O", "O", "O", "Sc", "Sc", "Sc", "Sc", "La", "La", "La", "La"], "cell": [[5.797, 0.0, 0.0], [0.0, 5.797, 0.0], [0.0, 0.0, 8.026566]], "positions": [[1.195299, 1.71239, 7.607106], [4.093799, 1.18611, 0.41946], [1.703201, 4.61089, 7.607106], [4.601701, 4.08461, 0.41946], [0.581091, 0.191237, 2.006642], [2.317409, 3.089737, 2.006642], [1.195299, 1.71239, 4.432743], [4.093799, 1.18611, 3.593823], [1.703201, 4.61089, 4.432743], [4.601701, 4.08461, 3.593823], [5.215909, -0.191237, 6.019925], [3.479591, 2.707263, 6.019925], [0.0, 0.0, 0.0], [2.8985, 2.8985, 0.0], [-0.0, 0.0, 4.013283], [2.8985, 2.8985, 4.013283], [2.94853, -0.239585, 2.006642], [-0.05003, 2.658915, 2.006642], [2.84847, 0.239585, 6.019925], [0.05003, 3.138085, 6.019925]]}}], "superlattice": {"thicknesses_A": {"BaSnO₃": 22.8, "LaScO₃": 26.1}, "atoms_held": [1, 3, 6, 8, 11, 14, 17, 20, 23, 26, 29, 31, 34, 36, 39, 42, 45, 48, 51, 53, 56, 59, 63, 66, 70, 73, 76, 79, 82, 85, 89, 92, 95, 98, 102, 105, 108, 111, 115, 118], "structure_before_relaxing_A": {"symbols": ["O", "O", "O", "O", "O", "O", "O", "O", "O", "O", "O", "O", "O", "O", "O", "O", "O", "O", "O", "O", "O", "O", "O", "O", "O", "O", "O", "O", "O", "O", "O", "O", "O", "Sn", "Sn", "Sn", "Sn", "Sn", "Sn", "Sn", "Sn", "Sn", "Sn", "Sn", "Ba", "Ba", "Ba", "Ba", "Ba", "Ba", "Ba", "Ba", "Ba", "Ba", "Ba", "O", "O", "O", "O", "O", "O", "O", "O", "O", "O", "O", "O", "O", "O", "O", "O", "O", "O", "O", "O", "O", "O", "O", "O", "O", "O", "O", "O", "O", "O", "O", "O", "O", "O", "O", "O", "O", "O", "O", "Sc", "Sc", "Sc", "Sc", "Sc", "Sc", "Sc", "Sc", "Sc", "Sc", "Sc", "Sc", "Sc", "La", "La", "La", "La", "La", "La", "La", "La", "La", "La", "La", "La", "La"], "cell": [[5.797, 0.0, 0.0], [0.0, 5.797, 0.0], [0.0, 0.0, 48.920822]], "positions": [[1.449158, 1.449341, 5.5e-05], [1.449158, 1.449341, 8.303503], [1.449158, 1.449341, 16.606951], [4.347658, 1.449159, 8.303393], [4.347658, 1.449159, 16.606841], [1.449342, 4.347841, 5.5e-05], [1.449342, 4.347841, 8.303503], [1.449342, 4.347841, 16.606951], [4.347842, 4.347659, 8.303393], [4.347842, 4.347659, 16.606841], [6.1e-05, 8.7e-05, 2.075862], [6.1e-05, 8.7e-05, 10.37931], [6.1e-05, 8.7e-05, 18.682758], [2.898439, 2.898587, 2.075862], [2.898439, 2.898587, 10.37931], [2.898439, 2.898587, 18.682758], [1.449158, 1.449341, 4.151669], [1.449158, 1.449341, 12.455117], [1.449158, 1.449341, 20.758565], [4.347658, 1.449159, 4.151779], [4.347658, 1.449159, 12.455227], [4.347658, 1.449159, 20.758675], [1.449342, 4.347841, 4.151669], [1.449342, 4.347841, 12.455117], [1.449342, 4.347841, 20.758565], [4.347842, 4.347659, 4.151779], [4.347842, 4.347659, 12.455227], [4.347842, 4.347659, 20.758675], [5.796939, 5.796913, 6.227586], [5.796939, 5.796913, 14.531034], [2.898561, 2.898413, 6.227586], [2.898561, 2.898413, 14.531034], [2.898561, 2.898413, 22.834482], [-0.0, -0.0, -0.0], [-0.0, -0.0, 8.303448], [-0.0, -0.0, 16.606896], [2.8985, 2.8985, 8.303448], [2.8985, 2.8985, 16.606896], [-0.0, -0.0, 4.151724], [-0.0, -0.0, 12.455172], [-0.0, -0.0, 20.75862], [2.8985, 2.8985, 4.151724], [2.8985, 2.8985, 12.455172], [2.8985, 2.8985, 20.75862], [2.898626, 7.3e-05, 2.075862], [2.898626, 7.3e-05, 10.37931], [2.898626, 7.3e-05, 18.682758], [5.796874, 2.898573, 2.075862], [5.796874, 2.898573, 10.37931], [5.796874, 2.898573, 18.682758], [2.898374, 5.796927, 6.227586], [2.898374, 5.796927, 14.531034], [0.000126, 2.898427, 6.227586], [0.000126, 2.898427, 14.531034], [0.000126, 2.898427, 22.834482], [1.195299, 1.71239, 24.421663], [1.195299, 1.71239, 32.448229], [1.195299, 1.71239, 40.474795], [4.093799, 1.18611, 25.260583], [4.093799, 1.18611, 33.287149], [4.093799, 1.18611, 41.313715], [4.093799, 1.18611, 0.41946], [1.703201, 4.61089, 24.421663], [1.703201, 4.61089, 32.448229], [1.703201, 4.61089, 40.474795], [4.601701, 4.08461, 25.260583], [4.601701, 4.08461, 33.287149], [4.601701, 4.08461, 41.313715], [4.601701, 4.08461, 0.41946], [0.581091, 0.191237, 26.847765], [0.581091, 0.191237, 34.874331], [0.581091, 0.191237, 42.900897], [2.317409, 3.089737, 26.847765], [2.317409, 3.089737, 34.874331], [2.317409, 3.089737, 42.900897], [1.195299, 1.71239, 29.273866], [1.195299, 1.71239, 37.300432], [1.195299, 1.71239, 45.326998], [4.093799, 1.18611, 28.434946], [4.093799, 1.18611, 36.461512], [4.093799, 1.18611, 44.488078], [1.703201, 4.61089, 29.273866], [1.703201, 4.61089, 37.300432], [1.703201, 4.61089, 45.326998], [4.601701, 4.08461, 28.434946], [4.601701, 4.08461, 36.461512], [4.601701, 4.08461, 44.488078], [5.215909, 5.605763, 22.834482], [5.215909, 5.605763, 30.861048], [5.215909, 5.605763, 38.887614], [5.215909, 5.605763, 46.91418], [3.479591, 2.707263, 30.861048], [3.479591, 2.707263, 38.887614], [3.479591, 2.707263, 46.91418], [-0.0, -0.0, 24.841123], [-0.0, -0.0, 32.867689], [-0.0, -0.0, 40.894255], [2.8985, 2.8985, 24.841123], [2.8985, 2.8985, 32.867689], [2.8985, 2.8985, 40.894255], [2.8985, 2.8985, -0.0], [-0.0, -0.0, 28.854406], [-0.0, -0.0, 36.880972], [-0.0, -0.0, 44.907538], [2.8985, 2.8985, 28.854406], [2.8985, 2.8985, 36.880972], [2.8985, 2.8985, 44.907538], [2.94853, 5.557415, 26.847765], [2.94853, 5.557415, 34.874331], [2.94853, 5.557415, 42.900897], [5.74697, 2.658915, 26.847765], [5.74697, 2.658915, 34.874331], [5.74697, 2.658915, 42.900897], [2.84847, 0.239585, 22.834482], [2.84847, 0.239585, 30.861048], [2.84847, 0.239585, 38.887614], [2.84847, 0.239585, 46.91418], [0.05003, 3.138085, 30.861048], [0.05003, 3.138085, 38.887614], [0.05003, 3.138085, 46.91418]]}, "structure_after_relaxing_A": {"symbols": ["O", "O", "O", "O", "O", "O", "O", "O", "O", "O", "O", "O", "O", "O", "O", "O", "O", "O", "O", "O", "O", "O", "O", "O", "O", "O", "O", "O", "O", "O", "O", "O", "O", "Sn", "Sn", "Sn", "Sn", "Sn", "Sn", "Sn", "Sn", "Sn", "Sn", "Sn", "Ba", "Ba", "Ba", "Ba", "Ba", "Ba", "Ba", "Ba", "Ba", "Ba", "Ba", "O", "O", "O", "O", "O", "O", "O", "O", "O", "O", "O", "O", "O", "O", "O", "O", "O", "O", "O", "O", "O", "O", "O", "O", "O", "O", "O", "O", "O", "O", "O", "O", "O", "O", "O", "O", "O", "O", "O", "Sc", "Sc", "Sc", "Sc", "Sc", "Sc", "Sc", "Sc", "Sc", "Sc", "Sc", "Sc", "Sc", "La", "La", "La", "La", "La", "La", "La", "La", "La", "La", "La", "La", "La"], "cell": [[5.797, 0.0, 0.0], [0.0, 5.797, 0.0], [0.0, 0.0, 48.920822]], "positions": [[1.258936, 1.59839, -0.362925], [1.449158, 1.449341, 8.303503], [1.451821, 1.446053, 16.566758], [4.347658, 1.449159, 8.303393], [4.352262, 1.458714, 16.663464], [1.578865, 4.539876, -0.360248], [1.449342, 4.347841, 8.303503], [1.439256, 4.341348, 16.550758], [4.347842, 4.347659, 8.303393], [4.341744, 4.351665, 16.65139], [0.170566, 0.010107, 2.070467], [6.1e-05, 8.7e-05, 10.37931], [0.132849, -0.017588, 18.684264], [2.75584, 2.9073, 2.101022], [2.898439, 2.898587, 10.37931], [2.749739, 2.922278, 18.686221], [1.476288, 1.409904, 4.232731], [1.449158, 1.449341, 12.455117], [1.475351, 1.429309, 20.937749], [4.372542, 1.455952, 4.096025], [4.347658, 1.449159, 12.455227], [4.329268, 1.434715, 20.563513], [1.419031, 4.316662, 4.233375], [1.449342, 4.347841, 12.455117], [1.537341, 4.444596, 20.995708], [4.337169, 4.362047, 4.096245], [4.347842, 4.347659, 12.455227], [4.367277, 4.340248, 20.609134], [5.755822, 5.794646, 6.237201], [5.796939, 5.796913, 14.531034], [2.941014, 2.895795, 6.227317], [2.898561, 2.898413, 14.531034], [3.147939, 2.723123, 22.765347], [-0.034827, 0.017722, -0.003934], [0.0, 0.0, 8.303448], [0.00911, -0.00063, 16.606891], [2.8985, 2.8985, 8.303448], [2.884094, 2.901895, 16.605245], [0.01477, -0.007344, 4.161725], [0.0, 0.0, 12.455172], [-0.018029, 0.01062, 20.760412], [2.887033, 2.89131, 4.148068], [2.8985, 2.8985, 12.455172], [2.92083, 2.918253, 20.753414], [2.914375, -0.020519, 2.115057], [2.898626, 7.3e-05, 10.37931], [2.902084, 0.004692, 18.678786], [5.787255, 2.875215, 2.110113], [5.796874, 2.898573, 10.37931], [5.782832, 2.897284, 18.65989], [2.901956, 5.792239, 6.232393], [2.898374, 5.796927, 14.531034], [-0.001729, 2.8937, 6.231641], [0.000126, 2.898427, 14.531034], [0.027483, 2.963048, 22.8328], [1.301182, 1.628115, 24.62594], [1.195299, 1.71239, 32.448229], [1.197885, 1.713258, 40.474027], [4.142591, 1.187123, 25.144403], [4.093799, 1.18611, 33.287149], [4.099296, 1.197294, 41.320434], [4.158338, 1.246554, 0.13831], [1.830642, 4.679272, 24.475174], [1.703201, 4.61089, 32.448229], [1.698571, 4.611842, 40.47251], [4.626815, 4.090526, 25.235811], [4.601701, 4.08461, 33.287149], [4.594592, 4.096336, 41.323716], [4.55647, 4.165038, 0.12585], [0.565263, 0.138413, 26.865877], [0.581091, 0.191237, 34.874331], [0.581442, 0.198986, 42.892844], [2.345042, 3.117772, 26.853573], [2.317409, 3.089737, 34.874331], [2.314386, 3.098522, 42.894198], [1.202581, 1.711141, 29.258112], [1.195299, 1.71239, 37.300432], [1.167154, 1.7386, 45.310772], [4.104529, 1.190294, 28.406026], [4.093799, 1.18611, 36.461512], [4.075232, 1.171339, 44.510797], [1.705924, 4.603698, 29.292057], [1.703201, 4.61089, 37.300432], [1.732053, 4.646681, 45.302591], [4.619114, 4.071787, 28.445463], [4.601701, 4.08461, 36.461512], [4.626588, 4.066699, 44.527852], [5.392079, 5.810688, 22.775328], [5.213619, 5.607987, 30.863997], [5.215909, 5.605763, 38.887614], [5.296231, 5.666169, 46.888159], [3.48447, 2.699893, 30.8619], [3.479591, 2.707263, 38.887614], [3.393208, 2.733744, 46.890285], [0.072694, -0.03142, 24.860073], [0.0, 0.0, 32.867689], [-0.000679, 0.004311, 40.887583], [2.892992, 2.890917, 24.862355], [2.8985, 2.8985, 32.867689], [2.896798, 2.902877, 40.890274], [2.943075, 2.929585, 0.022175], [0.001026, -0.008442, 28.856888], [0.0, 0.0, 36.880972], [0.021628, -0.000586, 44.885069], [2.914813, 2.908951, 28.85609], [2.8985, 2.8985, 36.880972], [2.873145, 2.905013, 44.901068], [2.959614, 5.577514, 26.801491], [2.94853, 5.557415, 34.874331], [2.949964, 5.56139, 42.901059], [5.773705, 2.647926, 26.846189], [5.74697, 2.658915, 34.874331], [5.742046, 2.661293, 42.901266], [2.918345, 0.191699, 22.87229], [2.846809, 0.240457, 30.85764], [2.84847, 0.239585, 38.887614], [2.864608, 0.241959, 46.92106], [0.057808, 3.138195, 30.852462], [0.05003, 3.138085, 38.887614], [-0.016484, 3.101496, 46.920388]]}}, "run_times": ["r²SCAN relaxation of a strained layer in the DFT code, 4 runs (20 atoms): 44 to 100 s each on 16 vCPUs (Intel Xeon).", "r²SCAN bands and permittivity of a strained layer in the DFT code, 2 runs (20 atoms): 298 to 299 s each on 16 vCPUs (Intel Xeon).", "r²SCAN, HSE06, dielectric-dependent hybrid and spin–orbit levels of a strained layer in the DFT code, 2 runs (20 atoms): 119 to 688 s each on 16 vCPUs (Intel Xeon).", "r²SCAN relaxation of the superlattice (120 atoms): 371 s on 16 vCPUs (Intel Xeon)."]}